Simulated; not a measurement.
{"formula": "Sr3BiI3", "space_group": "Pm-3m", "property": "orbital make-up of the electronic states", "method": {"name": "r²SCAN+rVV10, with Löwdin's projections of the states", "program": "our DFT code", "known_error": "In our tests on 61 crystals, our DFT code and VASP agreed within 0.05 eV on a centre and 1 point on a share nine times in ten, but another choice of orbitals often changes a share by 10 to 60% of itself, and typically moves a centre by 0.1 eV, or by 0.3 for an early metal's d and 0.7 for a metal's p."}, "notes": ["Our DFT code projects the states on free atoms' orbitals, made orthogonal by Löwdin's method, and our own script averages over energy, so counts and shares are approximate.", "A shell's centre is the mean energy of the middle 80% of its filled states, over all its element's atoms, and its marks are the means around their 10% and 90% points. Its count includes its share of the bonds, so a formally empty shell has one too.", "Energies are from the valence-band top, and states are counted down to −17 eV. A shell may have gaps between its marks, so its centre is a mean and needn't be a level. Weight in a distant band can pull a mark far out, and the centre too.", "The shares of the highest filled and the lowest empty state are means over any states that are degenerate with them. Those within 0.3 eV can differ, since a flatter band nearby can outweigh that state.", "The rest of the states lies in shells that aren't named, such as most elements' outer s, or in no orbital, as between the atoms. Most metals' empty p shells aren't projected on, so their neighbours' counts and shares take in part of that weight.", "The empty d shell of Sr is projected on for the shares, and not for the counts.", "The d shell of Sr is wide enough to take in part of the neighbours' states, so its weight in the filled states can be too high.", "These states are calculated without spin–orbit coupling, which would split Bi 6p and I 5p.", "The remaining notes are on the crystal's structure and ground state.", "Without spin–orbit coupling, the gap in r²SCAN+rVV10 of a compound of Pb, Bi or Po can be far wider than the real one, as it is in PbTe and Bi₂Te₃.", "With spin–orbit coupling a gap in r²SCAN+rVV10 is usually too narrow, so it needn't be nearer the real one than the gap without."], "structure": {"cell": {"a": 6.676}, "sites": [["Sr", "3c", 0, 0.5, 0.5], ["Bi", "1b", 0.5, 0.5, 0.5], ["I", "3d", 0.5, 0, 0]], "relaxed_in": "r²SCAN+rVV10", "starting_structure": "a calculated one from the Alexandria database"}, "values": {"filled_shells": {"Bi 6s": {"electrons_per_atom": 1.8, "centre_eV": -9.48, "lower_mark_eV": -9.6, "upper_mark_eV": -9.4}, "Bi 6p": {"electrons_per_atom": 5.1, "centre_eV": -0.84, "lower_mark_eV": -1.3, "upper_mark_eV": -0.4}, "I 5p": {"electrons_per_atom": 5.7, "centre_eV": -3.58, "lower_mark_eV": -4.2, "upper_mark_eV": -2.7}}, "shares_within_0.3_eV_of_the_valence_band_top_percent": {"Bi 6p": 82, "Sr 4d": 10, "I 5p": 5, "the rest": 4}, "shares_within_0.3_eV_of_the_conduction_band_bottom_percent": {"Sr 4d": 93, "Bi 6p": 1, "I 5p": 1, "the rest": 4}, "shares_of_the_highest_filled_state_percent": {"Bi 6p": 92, "I 5p": 5, "the rest": 3}, "shares_of_the_lowest_empty_state_percent": {"Sr 4d": 96, "the rest": 4}}, "ground_state": {"method": "r²SCAN+rVV10", "program": "our DFT code", "energy_above_hull_meV_per_atom": 0, "magnetic_order": "none"}, "run_times": {"this_property": ["Our DFT code, r²SCAN+rVV10 single point with density of states, 2 runs (7 atoms, 4×4×4 k-mesh, 9×9×9 k-mesh for the density of states): 9 to 11 s each on 16 vCPUs (AMD EPYC).", "Of these, the runs added for the analysis of the shells (methods run: r²SCAN+rVV10) used 2.9 vCPU-minutes.", "Of these, the runs added for the analysis of the band edges (methods run: r²SCAN+rVV10) used 2.4 vCPU-minutes.", "A calculation may also rest on runs that weren't added for it."]}}